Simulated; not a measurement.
{"formula": "Sc4SnC2As", "space_group": "P-6m2", "property": "electric field gradients and quadrupole couplings", "method": {"name": "r²SCAN", "program": "dft", "known_error": "In our tests on 74 crystals, 83 quadrupole couplings of various elements lay typically 10% from the measured ones, and within 25% four times in five, though small ones can be far off."}, "notes": ["The gradients are for atoms at rest. Vzz is the tensor's principal value of largest size. A coupling is the size of eQVzz/h, for the isotope's tabulated quadrupole moment Q (Stone, IAEA, INDC(NDS)-0833, 2021). A site's number counts its element's sites in the structure's order.", "Spin–orbit coupling is left out, which can move the gradients at and beside Sn. In our tests it moved some heavy elements' by next to nothing, and Bi's in Bi₂Se₃ by over half."], "caution": "Some of these results are doubtful; see the notes after them.", "structure": {"cell": {"a": 3.388, "c": 13.919}, "sites": [["Sc", "2g", 0, 0, 0.3548], ["Sc", "2h", "1/3", "2/3", 0.1796], ["Sn", "1a", 0, 0, 0], ["C", "2i", "2/3", "1/3", 0.2649], ["As", "1d", "1/3", "2/3", 0.5]], "relaxed_in": "r²SCAN", "starting_structure": "a calculated one from the Open Quantum Materials Database"}, "values": {"sites": {"Sc1": {"Vzz_1e21_V_per_m2": -0.24, "asymmetry": 0.0, "isotope": "45Sc", "quadrupole_coupling_size_MHz": 1.3, "highest_NQR_line_MHz": 0.279}, "Sc2": {"Vzz_1e21_V_per_m2": 1.48, "asymmetry": 0.0, "isotope": "45Sc", "quadrupole_coupling_size_MHz": 7.9, "highest_NQR_line_MHz": 1.69}, "Sn": {"Vzz_1e21_V_per_m2": -38.8, "asymmetry": 0.0}, "C": {"Vzz_1e21_V_per_m2": 0.33, "asymmetry": 0.0}, "As": {"Vzz_1e21_V_per_m2": -19.1, "asymmetry": 0.0, "Vzz_axis": "along c", "isotope": "75As", "quadrupole_coupling_size_MHz": 144, "highest_NQR_line_MHz": 72.0}}}, "ground_state": {"method": "r²SCAN", "program": "dft", "energy_above_hull_meV_per_atom": 73, "magnetic_order": "none"}, "notes_on_the_results": {"notes": ["By Löwdin's projections, As's p orbital along the axis of Vzz holds 1.47 electrons, and the two across it 1.20 each on average. These counts move charge from anions to cations, so they compare only between sites with like neighbours, and to about 0.03 electron. In our tests such counts followed large changes of a gradient, but not always those of about 10%.", "At Sc1, Sc2, Sn and C, a coarser mesh of k-points may change the gradient by up to a quarter, or by 0.04 × 10²¹ V/m² where it is small."]}, "run_times": {"this_property": ["r²SCAN single point with electric field gradients (8 atoms, 3,456 k-points): 16 s on 16 vCPUs (AMD EPYC).", "r²SCAN single point with electric field gradients (8 atoms, 1,805 k-points): 28 s on 4 vCPUs (AMD EPYC).", "r²SCAN single point (8 atoms, 900 k-points): 27 s on 4 vCPUs (AMD EPYC).", "Together these used 7.9 vCPU-minutes."]}}